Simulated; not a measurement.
{"formula": "Fe3Zn5", "space_group": "Cmmm", "property": "magnetocrystalline anisotropy and orbital moments", "method": {"name": "r²SCAN with spin–orbit coupling, in the projected form, by second variation, summed by tetrahedra", "program": "dft", "known_error": "On 20 ferromagnetic metals in our tests, given their measured structures and orders, it had the measured easy direction for 16 and the anisotropy constant within a factor of two for 10, but another order can reverse its sign. r²SCAN has no unique form for spins that can tilt. On 60 random magnets with small cells, in the DFT code but with smearing, older PAW data and coarser k-meshes, the spin–orbit part in its multicollinear form, which we trust less, differed from the projected form's by a median of 21%, and had the other sign for 6. In the projected form, second variation came within 10% of self-consistent runs for 56 of the 58 of those that had both."}, "notes": ["The anisotropy field is 2K/M, the magnetic hardness is √(K/μ₀M²), and the bound on the energy product is for a coercivity as large as that field.", "The anisotropy is for 0 K, and includes the dipolar energy. We haven't tested the orbital moments against measurements.", "An element's sites are numbered as they come in the structure.", "The remaining notes are on the crystal's structure and ground state.", "r²SCAN puts the magnetic metals Cr, Fe and Co too low in energy beside many of their compounds, so one that has been made can seem unstable, most of all where that element is among its competing phases.", "r²SCAN can give a metal moments that are too large, or that the real one lacks, and can choose the wrong order."], "structure": {"cell": {"a": 7.299, "b": 7.7, "c": 3.646}, "sites": [["Fe", "2a", 0, 0, 0], ["Fe", "4h", 0.2423, 0, 0.5], ["Zn", "2b", 0.5, 0, 0], ["Zn", "4e", 0.25, 0.25, 0], ["Zn", "4j", 0, 0.2472, 0.5]], "relaxed_in": "r²SCAN", "starting_structure": "a calculated one from the Alexandria database"}, "values": {"anisotropy_constant_MJ_per_m3": 0.31, "anisotropy_energy_meV_per_magnetic_atom": 0.067, "easy_axis": "b", "hard_axis": "a", "direction_is_clear_of_the_k_point_error": true, "anisotropy_field_T": 0.96, "magnetic_hardness_parameter": 0.76, "bound_on_the_energy_product_kJ_per_m3": 135, "spin_magnetisation_T": 0.82, "orbital_moments_μB": {"spins along b": {"Fe1": 0.048, "Fe2": 0.053, "Zn3": -0.001}, "spins along c": {"Fe1": 0.056, "Fe2": 0.055, "Zn3": -0.003}}}, "ground_state": {"method": "r²SCAN", "program": "dft", "energy_above_hull_meV_per_atom": 18, "magnetic_order": "ferromagnetic"}, "notes_on_the_results": {"notes": ["Spin–orbit coupling is added to the collinear state by second variation. In r²SCAN the spin moments within atomic spheres are Fe1 2.69, Fe2 2.63, Zn1 −0.04, Zn2 −0.07, Zn3 −0.07 μB.", "The easiest direction is b. Spins along c cost 0.067 meV per magnetic atom more, and along a, the hardest, 0.077. The barrier between the first two is K = 0.314 MJ/m³, to within about 0.010 from the k-points and how they are summed.", "In meV per magnetic atom, the energy along c less that along b is made of +0.116 from spin–orbit coupling in second variation with smearing, −0.003 from removing the smearing and −0.046 from the dipolar fields between the atoms (without a sample's shape). Half the change in each element's spin–orbit energy is Fe +0.092, Zn +0.021. That splits what two elements cause together equally between them, and would add up to the first part if second order were exact.", "Orbital moments are means over a site's atoms, projected on orthogonalised (Löwdin) atomic orbitals, in second variation, and positive where parallel to the atom's spin.", "The dipolar part is summed over the spin density of the run without spin–orbit coupling. It leaves out each atom's field on itself, taking an atom to be all the points that lie nearest to it. With touching spheres as the atoms, it would be −0.045 meV per magnetic atom, in place of −0.046.", "In its projected form, r²SCAN sees the spin density only along the direction that is being tested, so a tilt of the spins away from that direction has no exchange field.", "The finest k-mesh has 3,456 points. The directions' energies are summed on it by tetrahedra, which have no smearing but converge more slowly with the k-mesh. The density, the spin and orbital moments and the elements' shares have a Gaussian smearing of 0.1 eV. The PAW data and the cutoff, of 561 eV, are the defaults of the DFT code."]}, "run_times": {"this_property": ["r²SCAN single point (8 atoms, 432 k-points, spin-polarised): 22 s on 4 vCPUs (Intel Xeon).", "NumPy and SciPy, dipolar sum over the spin density: 3 s on 4 vCPUs (Intel Xeon).", "r²SCAN single point with force-theorem magnetic anisotropy, continued from the converged state (8 atoms, 432 k-points, 3,456-point k-mesh for the non-self-consistent bands, spin-polarised): 4.3 min on 4 vCPUs (Intel Xeon).", "Together these used 19 vCPU-minutes."]}}